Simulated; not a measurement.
{"material": "amorphous SiO₂/largely crystalline HfO₂ with an oxide layer of 75% Sr and 25% Li", "family": "dipole layers between amorphous silica and largely crystalline hafnia", "design": {"dopant": "Sr", "codopant": "Li", "share": 25}, "added_cations_1e14_per_cm2": {"Li": 1.81, "Sr": 5.44}, "method": "Learned potentials made this structure. NEP89 quenched the two films, and PET-MAD relaxed them, and then, with every mass set to 25 u, melted the middle of the stack at 5000 K, held it at 3200 K for 4.5 ps, cooled it to 1400 K in 9 ps and then to 100 K, and relaxed it. r²SCAN at 500 eV (PAW, Γ point, dipole correction) then relaxed it for up to 12 steps, towards 0.12 eV/Å. Atoms tagged 0 stayed where the potentials put them, and those tagged 2 moved as one body. The undoped stacks' and crystalline oxides' values were calculated beforehand in the DFT code, with the same PAW files. A threshold shift is the vacuum step of a blank, which is the same stack with a layer of HfO₂, less this stack's.", "check_against_measurements": "This method missed its check: for six elements, differences between mean shifts were 0.32 V off, where 0.25 was allowed and predicting no change gives 0.44. That supports a large change's direction, and not its size. The other quantities are unchecked. No measured shift was compared for Li. Measured with Sr alone, in other stacks: the most negative of five caps of unknown dose (Kirsch et al., Applied Physics Letters, 2008), whose shifts were 0.25 to 0.6 V in size (Sivasubramani et al., VLSI Symposium 2007).", "limits": "There is no silicon channel, gate metal or fixed charge, and the layer was put at the interface by hand. The potentials have no explicit long-range electrostatics. PET-MAD's energies favour large dipoles more than r²SCAN's do, so it probably exaggerates differences between layers. The slab's free faces can set its gap. The melt's height is fixed by an assumed volume for each oxide, which the added thickness mostly repeats.", "note": "This is one small glass. Its step scatters from glass to glass by 0.6 to 1.2 V, depending on the layer, so only the mean of many is a prediction. A state's shares are as the DFT code divides it among the atoms, and another division would give other shares.", "zero_of_the_shifts": "The blank only adds HfO₂ to HfO₂, which should shift nothing, yet its vacuum step lies 0.26 ± 0.05 V from that of the stack with no layer, for an unknown cause. So the zero of these shifts is unsure by about that much, and those from the blank were mostly more negative than the measured ones.", "threshold_shift_of_all_cells_V": {"mean": -1.219, "standard_error": 0.075, "cells": 128, "mean_from_the_stack_with_no_layer": -0.954}, "r2SCAN": {"vacuum_step_hafnia_less_silica_eV": -0.817, "slab_gap_eV": 3.837, "highest_filled_state_shares": {"O": 0.94, "Si": 0.05, "Hf": 0.0, "Sr": 0.01, "Li": 0.0}, "lowest_empty_state_shares": {"O": 0.45, "Si": 0.01, "Hf": 0.51, "Sr": 0.03, "Li": 0.0}, "threshold_shift_V": -1.107, "largest_force_left_eV_per_angstrom": 0.077, "dopants": {"Li": {"effective_coordination_number": 3.46, "oxygen_bond_angstrom": 2.003, "share_of_its_oxygens_on_Si": 1.0, "share_of_its_oxygens_on_Hf": 0.57}, "Sr": {"effective_coordination_number": 4.89, "oxygen_bond_angstrom": 2.509, "share_of_its_oxygens_on_Si": 0.46, "share_of_its_oxygens_on_Hf": 0.71}}, "Si_O_Si_bridges": 40, "oxygens_on_one_Si": 16, "O_O_bonds": 0}, "structure_from_the_learned_potentials": {"cell_angstrom": [10.5, 10.5, 29.0], "elements": "O O O O O Si O Si O O O O Si O Si O Si O Si O O O O Si O Si Si Si O Si O O O Si O Si Si O Si Si O O Si O O Si O Si O O O O O O O Si Si O O O O Si O O O O O O Si O O Si O O O O Hf O Hf Hf Hf Hf O O O O O O O Hf O O O O O O Hf O Hf Hf O O O O O O Hf O O O O Hf O Hf O O O Hf O Hf O O O O Hf O O O O O Hf Hf Hf O O Hf Hf O O Hf O Hf Hf Hf O Sr O O Li O Sr O Li Sr Sr O Sr Sr O", "tags": "111010001010100110011111111010010001111111010010001100111010000001000010112111222221212221211121221211112122112121212222221122122212111112112112111111111111111", "positions_angstrom": [[4.398, 1.808, 10.374], [2.434, 7.794, 10.169], [5.182, 3.364, 12.291], [7.817, 4.798, 8.199], [0.993, 5.663, 10.688], [1.522, 1.25, 6.448], [5.402, 3.393, 7.942], [4.64, 0.647, 6.58], [4.552, 5.368, 17.529], [2.52, 8.545, 5.628], [4.088, 4.32, 10.05], [1.077, 5.396, 6.929], [4.357, 0.371, 9.62], [9.558, 6.74, 8.16], [8.636, 4.002, 7.043], [9.431, 1.077, 9.55], [1.96, 6.824, 11.42], [3.071, 0.876, 6.334], [10.462, 2.067, 8.802], [6.925, 8.572, 11.848], [0.964, 7.668, 12.491], [7.895, 7.013, 9.974], [7.009, 0.545, 10.803], [8.282, 8.026, 11.204], [9.061, 1.282, 12.148], [10.161, 7.362, 13.442], [6.15, 9.996, 11.608], [1.106, 8.886, 6.346], [4.917, 9.696, 10.572], [4.436, 5.568, 5.947], [0.708, 10.421, 5.886], [0.592, 3.08, 9.924], [4.964, 9.688, 5.946], [10.241, 6.297, 6.741], [1.336, 2.779, 5.843], [3.334, 9.498, 16.371], [3.97, 3.13, 11.191], [9.318, 9.265, 10.915], [1.784, 1.33, 12.363], [9.721, 0.344, 11.023], [3.008, 6.045, 12.292], [9.137, 4.758, 10.241], [2.011, 4.146, 6.475], [9.799, 8.492, 14.542], [1.316, 8.785, 7.972], [4.153, 4.334, 8.427], [3.067, 0.463, 12.737], [5.995, 3.208, 6.418], [0.04, 7.7, 5.963], [4.352, 5.691, 7.568], [8.932, 7.063, 12.348], [10.189, 5.951, 14.229], [7.597, 3.036, 6.312], [9.241, 5.176, 6.074], [2.872, 10.313, 9.328], [0.116, 4.329, 10.848], [6.032, 3.447, 13.76], [9.753, 3.099, 7.784], [2.458, 8.144, 16.271], [5.626, 4.54, 5.553], [3.855, 8.33, 7.867], [4.02, 8.399, 6.237], [4.667, 7.1, 5.501], [5.421, 1.825, 5.814], [1.115, 1.322, 7.993], [5.696, 10.398, 13.114], [2.792, 3.655, 7.828], [5.012, 0.698, 8.164], [2.661, 8.774, 8.89], [3.067, 4.83, 5.433], [2.512, 2.825, 11.881], [8.626, 5.834, 9.129], [2.415, 0.05, 15.48], [3.181, 2.496, 15.01], [2.245, 2.086, 23.566], [3.583, 10.295, 17.828], [3.927, 1.615, 18.7], [4.169, 7.749, 18.08], [7.494, 8.484, 23.138], [2.243, 5.897, 22.043], [0.494, 8.485, 23.141], [0.495, 3.233, 23.141], [7.495, 7.01, 21.75], [9.782, 8.638, 18.815], [0.494, 9.735, 21.556], [0.558, 0.762, 17.493], [0.495, 1.762, 21.751], [5.745, 7.338, 23.565], [0.495, 4.485, 21.558], [5.97, 6.722, 18.229], [9.242, 9.778, 23.512], [7.404, 5.225, 17.635], [6.023, 8.433, 19.596], [4.743, 9.668, 15.574], [9.243, 2.086, 23.564], [6.065, 5.708, 19.914], [3.995, 8.483, 23.142], [7.493, 1.761, 21.75], [4.268, 0.721, 14.281], [5.744, 5.897, 22.043], [7.431, 0.102, 17.639], [2.125, 5.899, 19.782], [2.52, 2.728, 17.602], [5.214, 2.589, 17.574], [2.244, 7.337, 23.567], [7.434, 7.934, 17.461], [5.743, 0.648, 22.04], [9.244, 7.336, 23.566], [5.203, 0.494, 19.79], [1.936, 8.685, 19.439], [3.992, 4.483, 21.56], [0.533, 10.295, 19.217], [7.494, 9.734, 21.555], [2.726, 6.41, 17.413], [3.992, 9.733, 21.557], [8.934, 3.151, 18.975], [2.242, 9.778, 23.515], [2.243, 0.648, 22.041], [0.494, 7.011, 21.752], [9.244, 0.649, 22.04], [5.744, 2.088, 23.565], [5.743, 4.529, 23.517], [0.843, 0.55, 11.283], [9.347, 5.928, 19.913], [7.494, 3.233, 23.141], [3.994, 1.761, 21.752], [2.649, 5.083, 15.962], [3.994, 7.01, 21.754], [7.492, 4.484, 21.558], [2.241, 4.528, 23.518], [7.876, 4.657, 19.473], [9.244, 5.898, 22.042], [7.809, 9.412, 19.034], [5.468, 4.594, 14.744], [7.615, 3.592, 13.338], [4.154, 9.156, 19.552], [1.422, 1.883, 16.035], [9.244, 4.527, 23.514], [2.204, 0.973, 19.887], [9.417, 2.357, 13.824], [5.744, 9.779, 23.514], [0.551, 7.13, 19.504], [4.277, 3.836, 16.211], [3.994, 3.233, 23.142], [10.438, 3.107, 15.54], [7.368, 2.715, 10.711], [0.699, 6.355, 17.688], [5.742, 2.109, 14.648], [8.876, 5.169, 12.972], [8.521, 1.172, 14.996], [0.767, 3.384, 19.414], [0.903, 1.637, 13.703], [1.023, 9.13, 15.087], [9.209, 6.513, 16.429], [1.788, 4.645, 13.791], [9.257, 0.385, 19.923], [7.801, 2.302, 17.004], [7.389, 9.636, 15.311], [10.268, 3.898, 12.356]]}, "structure_after_r2SCAN": {"cell_angstrom": [10.5, 10.5, 29.0], "elements": "O O O O O Si O Si O O O O Si O Si O Si O Si O O O O Si O Si Si Si O Si O O O Si O Si Si O Si Si O O Si O O Si O Si O O O O O O O Si Si O O O O Si O O O O O O Si O O Si O O O O Hf O Hf Hf Hf Hf O O O O O O O Hf O O O O O O Hf O Hf Hf O O O O O O Hf O O O O Hf O Hf O O O Hf O Hf O O O O Hf O O O O O Hf Hf Hf O O Hf Hf O O Hf O Hf Hf Hf O Sr O O Li O Sr O Li Sr Sr O Sr Sr O", "tags": "111010001010100110011111111010010001111111010010001100111010000001000010112111222221212221211121221211112122112121212222221122122212111112112112111111111111111", "positions_angstrom": [[4.477, 1.804, 10.359], [2.492, 7.765, 10.128], [5.258, 3.342, 12.254], [7.817, 4.798, 8.199], [1.062, 5.648, 10.649], [1.522, 1.25, 6.448], [5.402, 3.393, 7.942], [4.64, 0.647, 6.58], [4.793, 5.419, 17.345], [2.52, 8.545, 5.628], [4.112, 4.319, 10.042], [1.077, 5.396, 6.929], [4.385, 0.36, 9.621], [9.558, 6.74, 8.16], [8.636, 4.002, 7.043], [9.46, 1.058, 9.527], [2.059, 6.791, 11.368], [3.071, 0.876, 6.334], [10.462, 2.067, 8.802], [7.028, 8.637, 11.849], [1.09, 7.663, 12.418], [7.895, 7.01, 9.979], [7.111, 0.484, 10.539], [8.348, 8.034, 11.177], [9.105, 1.218, 12.109], [10.29, 7.378, 13.363], [6.271, 10.043, 11.485], [1.106, 8.886, 6.346], [4.97, 9.686, 10.561], [4.436, 5.568, 5.947], [0.708, 10.421, 5.886], [0.619, 3.08, 9.895], [4.964, 9.688, 5.946], [10.241, 6.297, 6.741], [1.336, 2.779, 5.843], [3.599, 9.528, 16.21], [4.029, 3.123, 11.169], [9.411, 9.233, 10.841], [1.881, 1.286, 12.287], [9.789, 0.313, 10.976], [3.127, 6.004, 12.198], [9.179, 4.774, 10.234], [2.011, 4.146, 6.475], [9.985, 8.523, 14.456], [1.316, 8.785, 7.972], [4.153, 4.334, 8.427], [3.19, 0.448, 12.627], [5.995, 3.208, 6.418], [0.04, 7.7, 5.963], [4.352, 5.691, 7.568], [9.026, 7.085, 12.31], [10.318, 5.958, 14.126], [7.597, 3.036, 6.312], [9.241, 5.176, 6.074], [2.895, 10.305, 9.345], [0.167, 4.333, 10.812], [6.149, 3.515, 13.689], [9.753, 3.099, 7.784], [2.666, 8.21, 16.099], [5.626, 4.54, 5.553], [3.855, 8.33, 7.867], [4.02, 8.399, 6.237], [4.667, 7.1, 5.501], [5.421, 1.825, 5.814], [1.115, 1.322, 7.993], [5.9, 10.655, 12.936], [2.792, 3.655, 7.828], [5.012, 0.698, 8.164], [2.661, 8.774, 8.89], [3.067, 4.83, 5.433], [2.559, 2.799, 11.821], [8.626, 5.834, 9.129], [2.674, 0.104, 15.336], [3.315, 2.579, 14.773], [2.544, 2.147, 23.331], [3.876, 10.369, 17.634], [4.183, 1.672, 18.555], [4.485, 7.862, 17.774], [7.794, 8.544, 22.904], [2.543, 5.958, 21.809], [0.794, 8.546, 22.907], [0.794, 3.294, 22.906], [7.794, 7.071, 21.516], [10.07, 8.683, 18.626], [0.793, 9.796, 21.322], [0.79, 0.766, 17.276], [0.795, 1.823, 21.517], [6.045, 7.399, 23.33], [0.794, 4.546, 21.324], [6.233, 6.757, 18.011], [9.542, 9.838, 23.278], [7.641, 5.251, 17.422], [6.294, 8.442, 19.417], [4.977, 9.705, 15.359], [9.543, 2.147, 23.33], [6.334, 5.753, 19.696], [4.295, 8.544, 22.908], [7.793, 1.822, 21.516], [4.434, 0.799, 14.137], [6.043, 5.958, 21.808], [7.63, 0.124, 17.515], [2.447, 5.978, 19.543], [2.791, 2.739, 17.373], [5.456, 2.693, 17.47], [2.544, 7.398, 23.333], [7.718, 7.974, 17.292], [6.043, 0.709, 21.806], [9.544, 7.397, 23.332], [5.5, 0.531, 19.578], [2.239, 8.738, 19.202], [4.292, 4.544, 21.325], [0.812, 10.34, 19.006], [7.793, 9.795, 21.321], [2.995, 6.477, 17.248], [4.292, 9.794, 21.323], [9.213, 3.221, 18.772], [2.541, 9.839, 23.281], [2.543, 0.709, 21.807], [0.794, 7.072, 21.518], [9.544, 0.71, 21.805], [6.044, 2.148, 23.331], [6.043, 4.59, 23.283], [0.91, 0.535, 11.213], [9.632, 5.987, 19.677], [7.794, 3.294, 22.907], [4.294, 1.822, 21.518], [2.849, 5.124, 15.835], [4.293, 7.071, 21.52], [7.792, 4.545, 21.324], [2.541, 4.589, 23.284], [8.152, 4.721, 19.26], [9.544, 5.958, 21.808], [8.08, 9.442, 18.88], [5.602, 4.718, 14.595], [7.722, 3.594, 13.232], [4.459, 9.2, 19.329], [1.619, 1.907, 15.84], [9.543, 4.588, 23.28], [2.462, 1.04, 19.668], [9.537, 2.354, 13.749], [6.044, 9.84, 23.28], [0.836, 7.2, 19.299], [4.458, 3.856, 16.071], [4.294, 3.294, 22.908], [10.618, 3.144, 15.393], [7.423, 2.668, 10.702], [0.967, 6.386, 17.512], [5.851, 2.239, 14.667], [8.976, 5.173, 12.923], [8.623, 1.207, 14.921], [1.04, 3.519, 19.131], [0.994, 1.54, 13.633], [1.239, 9.162, 14.986], [9.459, 6.542, 16.32], [1.904, 4.65, 13.724], [9.542, 0.437, 19.703], [7.954, 2.342, 16.9], [7.586, 9.631, 15.222], [10.351, 3.877, 12.314]]}, "run_times": ["melt and quench of 2 cells with the learned potential PET-MAD, 64 runs (159 atoms): 2,457 to 6,247 s each on 4 vCPUs (AMD EPYC, Intel Xeon).", "r²SCAN relaxation, 128 runs (159 atoms): 148 to 805 s each on 16 vCPUs (AMD EPYC, Intel Xeon).", "HSE06 single point, 4 runs (159 atoms): 485 to 818 s each on 16 vCPUs (AMD EPYC, Intel Xeon)."]}